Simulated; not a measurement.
{"step": "CCC* → C2* + C*", "face": "δ-Ni₂Si(100)", "about": "Part of a survey of atoms and small clusters of C, B, Si and P, some with N or O, which a precursor or co-reactant might leave in the thermal atomic layer deposition of Ni2Si on itself. The slab was cut from the crystal at rev-vdW-DF2's lattice (a = 5.016, b = 3.715, c = 7.040 Å), and is 6.9 Å thick, with its lowest 44% of atoms held and Ni outermost. In rev-vdW-DF2 it had the lowest surface energy, by only 1 to 3%, of 57 endings of 9 low-index faces that aren't polar, each in its smallest cell, at chemical potentials midway between those of the film's equilibria with its two neighbouring solids. In rev-vdW-DF2's tests of this slab with Cl, CO and an adatom, a finer k-mesh than the energies' moved an energy of adsorption by up to 0.007 eV (0.5%), a wider cell (where the site was the same) by 0.009 eV (0.7%), and more held layers by 0.07 eV (5.0%), where the percentages are of those energies' mean size. The film is taken to be this form of the crystal, though it may grow in another, or be amorphous.", "method": "Plane-wave PAW DFT in our DFT code. rev-vdW-DF2 made the structures and vibrations, from starts that learned potentials proposed, and r²SCAN+rVV10, optB88-vdW and RPBE are single points on those structures. optB88-vdW is close kin to rev-vdW-DF2, so their agreement shows little, and RPBE has no dispersion, so it binds large fragments too weakly. A star marks what is adsorbed. Each fragment is alone in its cell on a clean face, where a film that grows is crowded and rough. Energies are electronic, with no zero-point energy unless they say so. The slab is Ni48Si24, with its lowest 32 atoms held, in a cell of 1.05 nm² by 20 Å, with a dipole correction. Its k-mesh is 2×2 shifted for structures and 3×3 for energies, which are extrapolated from a Gaussian smearing of 0.2 eV. Each energy had a search for lower electronic states. rev-vdW-DF2's also tested for a magnet, and the other methods have spin only where it found one. Wavenumbers are with the slab held still, so by the reduced mass the stretch of a bond to one of its atoms is too low, by up to about half where that atom is much the lighter. Reactants and products are each at their lowest found, and apart, from runs that aren't among those timed here. Atoms count as bonded within 1.22 times the sum of their covalent radii plus 0.1 Å, and hollows of different stacking aren't told apart.", "search": "The learned potential PET-MAD began 18 scans and 40 guesses with the bonds half made, and refined the lowest, which it also tried at 24 other places. Another learned potential climbed from 32 copies of the lowest tops. DFT tried 1 of the lowest paths, and a lower one may exist. Moves between sites and conformers are taken to be faster than the step. One calculator jumped between all these structures, which is the likely cause of any warning on its trajectory's energy.", "known_errors": ["Against 15 barriers of small molecules on Ru, Rh, Ir and NiAl, derived from measurements (three are those of functionals that match molecular beams, one of them RPBE), the mean absolute error was 0.41 eV (46% of the mean size) in rev-vdW-DF2, 0.50 (55%) in r²SCAN+rVV10, 0.35 (39%) in optB88-vdW and 0.16 (18%) in RPBE. On average rev-vdW-DF2 put the 7 from the gas 0.56 eV (77%) too low, the 5 splittings on the surface 0.29 eV (31%) too low and the 3 recombinations 0.28 eV (22%) too high. In rev-vdW-DF2, 29 differences between them of over 0.2 eV (0.87 on average) were 58% off, and 86% had the right sign. So rev-vdW-DF2 missed our pass mark (0.2 eV and 25%, with differences under 50% off and 85% right in sign). RPBE met it. Trends between faces are barely tested. No measured case had a halogen, a precursor or a large ligand, or was on Mo or a silicide.", "No measured case had B, Si, P, a bare cluster or a C–C scission, and the error in an energy of formation grows with each atom.", "A random 162 steps were searched again on PET-MAD alone, about three times as hard and from another seed. In rev-vdW-DF2 its top was over 0.1 eV lower (about 14% of a typical barrier) in 24, and that much higher in 11. Only 10 of the lower ones were converged saddles that lead to the products, and those were at most 0.5 eV lower.", "As a test of the program alone, VASP made r²SCAN+rVV10 single points on the same structures for 1099 steps of smaller fragments without spin. Its barriers differed from our DFT code's by a mean 0.004 eV (0.6% of their mean size), and by at most 0.03."], "outcome": "The top is a saddle that was converged on DFT's forces, with a negative curvature along its mode. DFT relaxations from its two sides gave the structures before and after it. Those could stop at 0.05 eV/Å, so either may be a shelf and no true minimum.", "top_above_the_reactants_eV": {"rev-vdW-DF2": 1.42, "r²SCAN+rVV10": 1.43, "optB88-vdW": 1.48, "RPBE": 1.51, "range": "0.09 eV, 6% of their mean size (0.06 eV without RPBE)"}, "reaction_energy_eV": {"rev-vdW-DF2": 0.04, "r²SCAN+rVV10": -0.13, "optB88-vdW": 0.22, "RPBE": 0.16, "range": "0.35 eV, 255% of their mean size (0.35 eV without RPBE)", "signs": "differ"}, "rates": {"about": "By transition-state theory, at kT/h over the highest in free energy of the top and the two sides, with no tunnelling, diffusion or count of equivalent paths. Where two fragments meet, a constant is per site, and is to be multiplied by both coverages. The adsorbate's atoms vibrate harmonically on a rigid slab, with imaginary modes and those under 50 cm⁻¹ raised to that, which understates the entropy of what is loosely bound.", "°C": [200, 300, 400], "forward": {"rev-vdW-DF2_zero_point_change_to_the_top_eV": -0.05, "rev-vdW-DF2_prefactor_over_the_top_at_300_°C_per_s": "7.5e+12", "log10_rate_constant_per_s": {"rev-vdW-DF2": [-1.8, 0.8, 2.6], "r²SCAN+rVV10": [-1.9, 0.7, 2.6], "optB88-vdW": [-2.5, 0.3, 2.2], "RPBE": [-2.8, 0.0, 1.9], "range": [1.0, 0.8, 0.7], "range_without_RPBE": [0.7, 0.5, 0.4]}}, "backward": {"rev-vdW-DF2_zero_point_change_to_the_top_eV": -0.02, "rev-vdW-DF2_prefactor_over_the_top_at_300_°C_per_s": "7.6e+12", "log10_rate_constant_per_s": {"rev-vdW-DF2": [-1.6, 0.9, 2.7], "r²SCAN+rVV10": [-3.6, -0.7, 1.3], "optB88-vdW": [-0.4, 1.9, 3.6], "RPBE": [-1.4, 1.1, 2.9], "range": [3.2, 2.6, 2.3], "range_without_RPBE": [3.2, 2.6, 2.3]}}}, "in_rev-vdW-DF2": {"apart": {"CCC*": "C to 2 Ni and 1 Si (×2); C to 2 Ni", "C*": "C to 3 Ni and 1 Si", "C2*": "C to 2 Ni and 1 Si (×2)"}, "along_the_path": {"before": {"eV_against_the_top_on_the_structures_mesh": -0.9, "parting_C2–C3_Å": 1.37, "bonded": "C to 2 Ni and 1 Si (×2); C to 3 Ni"}, "top": {"eV_against_the_top_on_the_structures_mesh": 0.0, "parting_C2–C3_Å": 2.04, "bonded": "C to 2 Ni and 1 Si; C to 3 Ni; C to 3 Ni and 1 Si"}, "after": {"eV_against_the_top_on_the_structures_mesh": -0.52, "parting_C2–C3_Å": 3.18, "bonded": "C to 2 Ni and 1 Si (×2); C to 4 Ni and 1 Si"}}, "at_the_top": {"bonds_to_the_slab_Å": {"C1–Si(s)": [1.85], "C1–Ni(s)": [2.0, 2.25], "C2–Ni(s)": [1.86, 2.18, 2.18], "C3–Ni(s)": [1.92, 1.93, 1.98], "C3–Si(s)": [2.0]}, "own_bonds_Å": {"C1–C2": 1.3}, "bader_charge_e": -2.07, "bader_charges_e": {"C1": -0.87, "C2": -0.34, "C3": -0.87}, "work_function_eV": {"clean": 4.95, "with_it": 5.21}, "d_band_centre_of_the_bonded_atoms_when_clean_eV": -1.55, "largest_move_of_a_slab_atom_Å": 0.81, "wavenumbers_cm-1": "114i 300 327 345 405 424 485 542 1590", "structure_Å": "C1 0.00 0.00 0.67; C2 1.25 -0.34 0.81; C3 2.73 1.03 0.53; Ni(s) 0.94 -0.37 -1.35; Si(s) -1.35 -0.02 -0.59; Ni(s) 0.91 1.71 0.19; Ni(s) 2.93 -0.86 0.22; Si(s) 2.60 1.48 -1.40; Ni(s) 4.50 1.05 -0.22"}}, "notes_on_the_results": {"doubts": ["The top moves an atom of the slab by 0.81 Å, so it doesn't simply lie on the face as that was cut."]}, "run_times": ["a search for a fragment's poses with the learned potential PET-MAD (75 atoms): 307 s on 16 vCPUs (AMD EPYC).", "a search for a step's saddles with the learned potential PET-MAD (75 atoms): 774 s on 16 vCPUs (Intel Xeon).", "rev-vdW-DF2 search for a saddle and its ends in our DFT code, with the learned potential PET-MAD choosing the steps (75 atoms): 432 s on 16 vCPUs (Intel Xeon).", "rev-vdW-DF2 relaxation of a slab in our DFT code (72 atoms): 23 s on 16 vCPUs (AMD EPYC).", "rev-vdW-DF2 single point on a slab in our DFT code, with a search for lower electronic states, 3 runs (72 to 75 atoms): 23 to 330 s each on 16 vCPUs (AMD EPYC).", "r²SCAN+rVV10 single point on a slab in our DFT code, with a search for lower electronic states, 2 runs (72 to 75 atoms): 118 to 119 s each on 16 vCPUs (AMD EPYC).", "optB88-vdW single point on a slab in our DFT code, with a search for lower electronic states, 2 runs (72 to 75 atoms): 31 to 57 s each on 16 vCPUs (AMD EPYC).", "RPBE single point on a slab in our DFT code, with a search for lower electronic states, 2 runs (72 to 75 atoms): 31 to 36 s each on 16 vCPUs (AMD EPYC).", "searches for saddles and their ends with a learned potential, and not DFT (75 atoms): 14 s on one shared H100.", "rev-vdW-DF2 force constants of an adsorbate by finite differences in our DFT code (75 atoms): 181 s on 16 vCPUs (AMD EPYC)."]}